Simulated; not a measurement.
{"formula": "BaAuIn4", "space_group": "Cmcm", "property": "orbital make-up of the electronic states", "method": {"name": "r²SCAN, with Löwdin's projections of the states", "program": "our DFT code", "known_error": "In our tests on 61 crystals, our DFT code and VASP agreed within 0.05 eV on a centre and 1 point on a share nine times in ten, but another choice of orbitals often changes a share by 10 to 60% of itself, and typically moves a centre by 0.1 eV, or by 0.3 for an early metal's d and 0.7 for a metal's p."}, "notes": ["Our DFT code projects the states on free atoms' orbitals, made orthogonal by Löwdin's method, and our own script averages over energy, so counts and shares are approximate.", "A shell's centre is the mean energy of the middle 80% of its filled states, over all its element's atoms, and its marks are the means around their 10% and 90% points. Its count includes its share of the bonds, so a formally empty shell has one too.", "Energies are from the Fermi level, and states are counted down to −12 eV, or −17 for Ba 5p, In 5s and In 5p. A shell may have gaps between its marks, so its centre is a mean and needn't be a level. Weight in a distant band can pull a mark far out, and the centre too.", "Densities of states are of both spins, and are converged to about 5%, except beside narrow peaks and in dips. Those at the Fermi level are averaged over about 0.1 eV, so beside a steep edge they take in its tail.", "The rest of the states lies in shells that aren't named, such as most elements' outer s, or in no orbital, as between the atoms. Most metals' empty p shells aren't projected on, so their neighbours' counts and shares take in part of that weight.", "The empty d shell of Ba is projected on for the shares, and not for the counts.", "The d shell of Ba is wide enough to take in part of the neighbours' states, so its weight at the Fermi level can be too high.", "These states are calculated without spin–orbit coupling, which would split Au 5d, Ba 5p and In 5p."], "values": {"filled_shells": {"Ba 5p": {"electrons_per_atom": 5.9, "centre_eV": -13.82, "lower_mark_eV": -14.0, "upper_mark_eV": -13.0}, "Au 5d": {"electrons_per_atom": 9.6, "centre_eV": -5.16, "lower_mark_eV": -6.1, "upper_mark_eV": -4.0}, "In 5s": {"electrons_per_atom": 1.3, "centre_eV": -5.19, "lower_mark_eV": -8.2, "upper_mark_eV": -1.7}, "In 5p": {"electrons_per_atom": 2.1, "centre_eV": -2.9, "lower_mark_eV": -7.7, "upper_mark_eV": -0.6}}, "states_at_the_fermi_level_per_eV_per_atom": 0.29, "mean_states_per_eV_per_atom_in_ranges_from_the_fermi_level": {"−1.5 to 0 eV": 0.48, "−0.3 to 0 eV": 0.31, "0 to 0.3 eV": 0.33, "0 to 1.5 eV": 0.39}, "shares_at_the_fermi_level_percent": {"In 5p": 56, "In 5s": 17, "Ba 5d": 17, "Au 5d": 4, "the rest": 6}, "states_at_the_fermi_level_per_eV_per_atom_of_its_element": {"Ba 5d": 0.31, "Au 5d": 0.062, "In 5s": 0.077, "In 5p": 0.25}}, "structure": {"cell": {"a": 4.766, "b": 17.709, "c": 7.655}, "sites": [["Ba", "4c", 0, 0.3774, 0.25], ["Au", "4c", 0, 0.7241, 0.25], ["In", "4a", 0, 0, 0], ["In", "4c", 0, 0.5676, 0.25], ["In", "8f", 0, 0.1821, 0.0525]], "relaxed_in": "r²SCAN", "starting_structure": "a calculated one from the Alexandria database"}, "ground_state": {"method": "r²SCAN", "program": "our DFT code", "energy_above_hull_meV_per_atom": 45, "magnetic_order": "none"}, "notes_on_the_results": {"notes": ["Within 1.5 eV of the Fermi level the density of states, per eV and atom and averaged over about 0.1 eV, is highest (0.63) at −1.30 eV. It stays above half of that from −1.98 to −0.18 eV, which reaches beyond those 1.5 eV. Within 1.5 eV of the Fermi level it is lowest (0.29) at the Fermi level."]}, "run_times": {"this_property": ["Our DFT code, r²SCAN single point with density of states, 2 runs (12 atoms, 320 k-points, 1,764-point k-mesh for the density of states): 57 to 70 s each on 16 vCPUs (AMD EPYC).", "Of these, the runs added for the analysis of the shells (methods run: r²SCAN) used 15 vCPU-minutes.", "Of these, the runs added for the analysis of the Fermi level (methods run: r²SCAN) used 19 vCPU-minutes.", "A calculation may also rest on runs that weren't added for it."]}}